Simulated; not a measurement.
{"formula": "LuBiO3", "space_group": "Pnma", "property": "point defect", "of": {"defect": "F on O's site", "site": ["O", "8d", 0.1828, 0.5635, 0.669]}, "method": {"name": "r²SCAN supercell at one k-point, searched from several starting structures in PBEsol, corrected for its size, and set against HSE06's band edges", "program": "VASP 6.6.1, with our DFT code for the band edges and the permittivity, and pydefect 0.10.1 for the correction"}, "notes": ["Only the nearest neighbours are listed, so longer bonds may be left out. In such a compound of Bi, HSE06's gap may be too wide as well as too narrow, and the levels' depths err with it. The edges' error also passes into the formation energies of charged states, and of those with a shallow or localised carrier.", "The remaining notes are on the crystal's structure and ground state.", "With spin–orbit coupling a gap in r²SCAN is usually too narrow, so it needn't be nearer the real one than the gap without."], "caution": "Some of these results are doubtful; see the notes after them.", "structure": {"cell": {"a": 6.122, "b": 8.282, "c": 5.683}, "sites": [["Lu", "4a", 0, 0, 0], ["Bi", "4c", 0.0333, 0.25, 0.4878], ["O", "4c", 0.4538, 0.25, 0.639], ["O", "8d", 0.1828, 0.5635, 0.669]], "relaxed_in": "r²SCAN", "starting_structure": "a calculated one from the Open Quantum Materials Database"}, "values": {"host_band_gap_eV": 3.96, "stable_charges": [1], "further_charges_may_be_stable": true, "transition_levels": [], "formation_energy_with_fermi_level_at_valence_band_top_eV": {"+1": -1.46}, "formation_energy_with_fermi_level_in_mid_gap_eV": 0.52, "growth_for_these_energies": {"favours_the_defect": "most", "chemical_potentials_from_elements_at_0_K_eV": {"F": -3.87, "O": -2.14}, "in_equilibrium_with": ["the phases into which the crystal would decompose, in its place", "elemental Bi", "solid Bi₂O₃ from the Materials Project", "solid Lu₂O₃ from the Materials Project", "solid LuOF from the Materials Project"]}}, "ground_state": {"method": "r²SCAN", "program": "our DFT code", "energy_above_hull_meV_per_atom": 36, "magnetic_order": "none"}, "notes_on_the_results": {"notes": ["Charges from +1 to −1 were calculated, in a supercell of 80 atoms whose images lie 11.4 Å apart. There, at one mean-value k-point, away from Γ, VASP relaxed 13 defect structures with PBEsol, and then, with r²SCAN, the best at each charge that the defect held. A relaxation stops, often at its first step in the second functional, once it is predicted to gain under 4 meV more in the first or 8 meV in the second, and that gain is counted. One that runs out of steps may have up to 50 meV left. The size correction (after Kumagai and Oba) uses a static permittivity of 25 to 45 by axis. Of two sites it is on the one that is lowest at a charge of +1, by 0.20 eV in PBEsol. Its other charges were started only there, and on another site its levels may differ.", "Aligned by the mean electrostatic potential, HSE06's valence-band top lies 0.46 eV below r²SCAN's, and its conduction-band bottom 0.17 eV above r²SCAN's, whose gap is 3.33 eV with the supercell's settings. These values leave out spin–orbit coupling, which narrows the ground state's gap by 0.46 eV. Unless it is said below, a deep level stays put while those edges move, so its depth changes by that edge's shift.", "At a charge of +1, it has 2 Lu at 2.27 Å and 1 Bi at 2.72 Å, where O had 1 Bi at 2.22 Å and 2 Lu at 2.24 Å. At a charge of −1, it has 2 Lu at 2.27 Å, where O had 1 Bi at 2.22 Å and 2 Lu at 2.24 Å (of which 1 Bi is now 2.77 Å away), and one O atom has moved 1.1 Å off its site.", "These energies put the crystal 36 meV per atom above its competing phases of other formulas, so it is taken as level with them, which narrows the chemical potentials' range or fixes them.", "The following capture's numbers are only for information, and aren't settled, since the energy of one of its two charges isn't. At a charge of 0 the defect can capture a hole from the valence-band top, which frees 3.00 eV. The atoms then move, by 6.9 amu^½ Å in mass-weighted distance, and give 1.60 eV to phonons, so the emission peaks at 1.39 eV. Of that relaxation, 0.28 eV is the correction for the cell's size, mostly for the ions' polarisation beyond it. The motion and its forces are only those within the cell. By the forces that set off that motion, the phonons' mean energy is 32 meV, and so the Huang–Rhys factor is 50. That makes the band 0.53 eV wide at half its height in the cold, and 0.72 eV at 300 K. The two states' parabolas cross 0.30 eV up, which is the classical barrier to capture without light. Any error in HSE06's gap passes into these energies. This capture is at the level (+1/0), 3.00 eV above the valence-band top and 0.96 eV below the conduction-band bottom. That isn't among the levels above, since the state at a charge of 0 misses being stable by 0.00 eV where it comes nearest. In that state the electron traps itself. 57% of its orbital is on one Bi, with 10% on one O nearby. The Bi's 3 bonds to O, of 2.16 to 2.24 Å, change by between −0.02 and +0.53 Å. The Bi moves 0.25 Å relative to those neighbours.", "At a charge of −1, but for the move of the conduction-band bottom to HSE06's, electrons are bound hardly more deeply than in the perfect crystal, if at all, and may lie on the host. So that charge isn't counted. Whether a charge more negative than +1 is stable isn't known, since that turns on an energy that this method can't give.", "These numbers aren't settled, and are only for information. With the Fermi level at the valence-band top, the formation energy came out at 1.53 eV at a charge of 0 and 4.52 eV at −1. Counted from the valence-band top, the runs put the level (+1/−1) at 2.99 eV.", "F₂ and O₂ are taken as no richer than at 1000 K and 1 bar, and all else is at 0 K. With the Fermi level less than 1.46 eV above the valence-band top its energy is below zero, so it would form until it had pushed the Fermi level back.", "Another form of this crystal is 5 meV per atom lower, so this one may be unstable to a distortion that this supercell can't hold.", "The remaining notes are on the crystal's structure and ground state.", "Without spin–orbit coupling, a wide gap in r²SCAN of an oxide of Bi is typically within about 10% of the measured edge of absorption."], "on_the_method": {"known_error": "Twenty donors' levels were 0.15 eV from measured ones on average, but the seven deeper than 0.1 eV were 0.4 off and the worst 1.4; formation energies were 0.5 eV off for Schottky and Frenkel pairs, nearly all in halides, and a like calculation of neutral oxygen vacancies was 0.8 eV off."}}, "run_times": {"this_property": ["Our DFT code, r²SCAN single point (20 atoms, 36 k-points): 10 s on 4 vCPUs (AMD EPYC).", "Our DFT code, HSE06 single point with band energies (20 atoms, 24 k-points, bands at 3 k-points): 95 s on 16 vCPUs (AMD EPYC).", "Our DFT code, r²SCAN single point with band energies (20 atoms, 64 k-points, bands at 4 k-points): 17 s on 4 vCPUs (AMD EPYC).", "Our DFT code, r²SCAN DFPT Γ-point phonons, permittivity and Born charges with their ground state (20 atoms, 36 k-points, further k-points of its own for the field's response): 74 s on 16 vCPUs (AMD EPYC).", "pydefect, finite-size charge corrections, 20 runs: 2 to 3 s each on 4 vCPUs, summing to 46 s.", "Its runs, timed or not, include those on the perfect crystal, and any on an element, but not those behind its hull of competing phases."]}}